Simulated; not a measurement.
{"formula": "CaMg2CrN4", "space_group": "Pmn2_1", "property": "lattice thermal conductivity", "of": {"temperature_K": 300}, "method": {"name": "the phonons' Boltzmann equation with three-phonon, four-phonon and isotope scattering, and wave-like tunnelling between branches, on forces from r²SCAN", "program": "The DFT code, phono3py 4.13 and FourPhonon 1.3, with our own scripts for the force constants", "known_error": "In our test of r²SCAN near 300 K on 44 crystals that are bonded in three dimensions, it lay typically 13% above single crystals' measured values and 50% above polycrystals', and one in ten was off by a factor of 2."}, "notes": ["The conductivity is a mean over directions, for the perfect lattice as it is at 0 K, whether or not that survives to this temperature.", "The force constants were fitted to the forces in 86 randomly displaced supercells, with Born charges found by perturbation theory with r²SCAN.", "The strongest bonds set the cubic forces' share, which says little of a loosely held atom.", "The carriers' medians are weighted by the heat that each mode carries, and that of the free path needn't be the product of the other two. These medians follow whichever modes still carry the heat, so more scattering can raise them.", "Branches are counted from the lowest at each wavevector.", "The phonons' mesh has 441 wavevectors, and a listed mode's share of the heat is that of all its equivalent wavevectors together. The modes nearest Γ also stand for the longer waves that the mesh misses, so their shares, and those of the lowest frequencies, depend on the mesh.", "Tunnelling between branches is in the conductivity, and is left out of the shares of the heat and of the medians.", "The crystal is taken as perfectly ordered, and any mixing of its elements on one kind of site, as in a solid solution, would usually lower the conductivity, and greatly if their masses differ widely.", "An element's sites are numbered in the order in which the structure lists them.", "Wavevectors q are in the reciprocal axes of the conventional cell.", "The remaining notes are on the crystal's structure and ground state.", "The gap in r²SCAN is typically 20 to 30% too narrow, by our tests."], "structure": {"cell": {"a": 7.018, "b": 5.681, "c": 5.235}, "sites": [["Ca", "2a", 0, 0.1529, 0], ["Mg", "4b", 0.2442, 0.3312, 0.4818], ["Cr", "2a", 0, 0.8096, 0.4691], ["N", "2a", 0, 0.1183, 0.5249], ["N", "2a", 0, 0.7686, 0.1426], ["N", "4b", 0.202, 0.6775, 0.5906]], "relaxed_in": "r²SCAN", "starting_structure": "a calculated one from the Alexandria database"}, "values": {"conductivity_W_per_m_K": 11, "conductivity_by_axis_W_per_m_K": {"a": 13, "b": 7.9, "c": 10}, "isotopically_pure_conductivity_W_per_m_K": 11, "conductivity_in_100_nm_grains_W_per_m_K": 6.0, "conductivity_by_axis_within_one_100_nm_grain_W_per_m_K": {"a": 7.1, "b": 4.3, "c": 6.6}, "frequency_below_which_heat_is_carried_in_100_nm_grains_cm-1": {"50%": 101, "90%": 281}, "percent_of_heat_by_the_lowest_three_branches_in_100_nm_grains": 58, "lattice_thermal_diffusivity_mm2_per_s": 4.6, "isochoric_heat_capacity_MJ_per_m3_K": 2.27, "heat_carriers": {"median_free_path_nm": 88, "median_speed_km_per_s": 4.0, "median_lifetime_ps": 15, "percent_of_heat_capacity_that_carries_half_the_heat": 0.53}, "frequency_below_which_heat_is_carried_cm-1": {"50%": 75, "90%": 228}, "percent_of_heat_by_frequency_cm-1": {"0 to 50": 27, "50 to 100": 39, "100 to 150": 14, "150 to 200": 6, "200 to 250": 5, "250 to 300": 4, "over 300": 4}, "percent_of_heat_by_branch": {"1": 24, "2": 27, "3": 23, "4": 4, "5": 2, "6": 1, "7 to 48": 18}, "modes_that_carry_the_most_heat": [{"branch": 2, "at": "q = (1/7, 0, 0)", "equivalent_wavevectors": 2, "frequency_cm-1": 34, "speed_km_per_s": 5.0, "lifetime_ps": 130, "percent_of_heat": 4.6}, {"branch": 3, "at": "q = (1/7, 1/7, 1/9)", "equivalent_wavevectors": 8, "frequency_cm-1": 101, "speed_km_per_s": 7.2, "lifetime_ps": 14, "percent_of_heat": 3.7}, {"branch": 1, "at": "q = (1/7, 0, 0)", "equivalent_wavevectors": 2, "frequency_cm-1": 28, "speed_km_per_s": 4.2, "lifetime_ps": 130, "percent_of_heat": 3.3}, {"branch": 3, "at": "q = (1/7, 0, 0)", "equivalent_wavevectors": 2, "frequency_cm-1": 52, "speed_km_per_s": 7.5, "lifetime_ps": 39, "percent_of_heat": 3.2}, {"branch": 2, "at": "q = (0, 0, 1/9)", "equivalent_wavevectors": 2, "frequency_cm-1": 33, "speed_km_per_s": 4.6, "lifetime_ps": 96, "percent_of_heat": 3.0}, {"branch": 2, "at": "q = (1/7, 1/7, 0)", "equivalent_wavevectors": 4, "frequency_cm-1": 48, "speed_km_per_s": 4.3, "lifetime_ps": 51, "percent_of_heat": 2.8}, {"branch": 3, "at": "q = (1/7, 1/7, 0)", "equivalent_wavevectors": 4, "frequency_cm-1": 86, "speed_km_per_s": 7.5, "lifetime_ps": 17, "percent_of_heat": 2.7}, {"branch": 3, "at": "q = (1/7, 0, 1/9)", "equivalent_wavevectors": 4, "frequency_cm-1": 80, "speed_km_per_s": 8.0, "lifetime_ps": 16, "percent_of_heat": 2.6}], "heat_capacity_weighted_anharmonic_linewidth_percent_of_frequency": 1.3, "cubic_forces_at_classical_thermal_displacements_percent_of_harmonic": 15, "four_phonon_percent_of_heat_carrying_phonons_scattering": 4, "tunnelling_percent_of_conductivity": 3}, "ground_state": {"method": "r²SCAN", "program": "dft", "energy_above_hull_meV_per_atom": 24, "magnetic_order": "none"}, "notes_on_the_results": {"notes": ["The conductivity would be 5% higher without four-phonon scattering, and unchanged in the relaxation-time approximation.", "Our own correction for the longest sound waves, which phono3py's mesh samples poorly, gives 17% of the conductivity.", "The grains' walls are taken to scatter every phonon. The conductivity in grains includes 0.34 W/(m K) of tunnelling, which was calculated again with the walls' scattering added to the modes' widths. The values by axis within one grain include tunnelling.", "Tunnelling isn't calculated again for the mean values without four-phonon scattering and with one isotope of each element, but is held at 0.33 W/(m K).", "By the fitted force constants, the lowest optical mode at Γ is 128 cm⁻¹, moving the atoms mostly along a, with 52% of its kinetic energy on Ca, 31% on N (31% on N3) and 15% on Cr; and the lowest mode of the waves that double the cell, at q = (0, 1/2, 0), is 50 cm⁻¹, with 37% of its kinetic energy on Ca, 33% on N (23% on N3) and 28% on Mg. A mode can be low because its atoms are heavy, so these shares needn't show which atom is held most loosely.", "A separate calculation of its harmonic spectrum, by frozen waves, found no imaginary mode at its own wavevectors."]}, "run_times": {"this_property": ["Drawing of randomly displaced supercells: 2 s on 4 vCPUs (Intel Xeon).", "r²SCAN single point, 60 runs: from 7 s (80 atoms, 4 k-points) to 19 s (80 atoms, 2×2×2 k-mesh) on 16 vCPUs (AMD EPYC), summing to 11 min.", "r²SCAN single point, 30 runs: from 16 s (64 atoms, 4 k-points) to 27 s (48 atoms, 2×2×2 k-mesh) on 4 vCPUs (AMD EPYC), summing to 10 min.", "r²SCAN DFPT permittivity and Born charges with their ground state (16 atoms, 72 k-points, further k-points of its own for the field's response): 12 s on 16 vCPUs (AMD EPYC).", "phono3py and FourPhonon, phonon Boltzmann transport with three-phonon scattering and randomly sampled four-phonon processes, after a fit of force constants to given forces (16 atoms, 441 three-phonon q-points): 3.5 min on 16 vCPUs (AMD EPYC).", "Together these used 4.5 vCPU-hours."]}}